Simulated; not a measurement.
{"formula": "VS2", "space_group": "P-3m1", "property": "dilute substitutional solute", "of": {"solute": "Sn"}, "method": {"name": "r²SCAN+rVV10 supercell, relaxed in a fixed cell and corrected for its strain", "program": "dft", "known_error": "In pure non-magnetic metals, plain r²SCAN missed 22 measured heats of solution by 0.13 eV on average and up to 0.5, 32 changes of volume by 0.6 Å³ and up to 3.8, with transition metals' the worst, and 18 bindings with a vacancy by 0.07 eV and up to 0.2, and all three heats at saturation were 0.3 to 0.7 eV too high; no compound was checked; no magnet was checked in this functional."}, "notes": ["One atom of Sn took the place of one of V or S in a ferromagnetic supercell of 54 atoms that repeats every 9.8 Å, and the atoms were relaxed in the fixed cell. Each of two unlike sites was calculated.", "The remaining notes are on the crystal's structure and ground state.", "A real form can lie above another if it is made at high pressure or temperature. DFT can also misrank two forms, as r²SCAN puts rutile above anatase, and hcp Co above bcc.", "r²SCAN+rVV10 can give a metal moments that are too large, or that the real one lacks, and can choose the wrong order."], "caution": "Some of these results are doubtful; see the notes after them.", "structure": {"cell": {"a": 3.257, "c": 5.747}, "sites": [["V", "1a", 0, 0, 0], ["S", "2d", "1/3", "2/3", 0.2472]], "relaxed_in": "r²SCAN+rVV10", "starting_structure": "a calculated one from the Materials Project"}, "values": {"replaces": "V", "heat_of_solution_from_its_element_eV": -0.36, "chemical_potential_of_the_replaced_atom_for_that_heat_from_its_element_eV": -3.08, "heat_of_solution_at_saturation_eV": 1.09, "change_of_volume_Å3_per_solute_atom": 13.6}, "ground_state": {"method": "r²SCAN+rVV10", "program": "dft", "energy_above_hull_meV_per_atom": 27, "magnetic_order": "ferromagnetic", "kind_of_order_is_decided_in_this_method": false}, "notes_on_the_results": {"notes": ["Its heat of solution on V is −0.36 eV, counted from grey Sn (space group Fd-3m), so dissolving it gives off heat. By these energies the host lies above a mixture of other phases, and so can't grow in equilibrium. The conditions that those would set stand in for its growth, with a chemical potential, counted from the element at 0 K, of −3.08 eV for V. The heat would be 0.28 eV on S. At saturation the heat on V is 1.09 eV, with chemical potentials, counted from the elements at 0 K, of −1.45 eV for Sn and −3.08 eV for V, in equilibrium with solid VS₄ from the Materials Project, solid V₅S₈ from the Materials Project and solid SnS₂ from the Materials Project. The higher the heat at saturation, the less dissolves. The host lies 27 meV per atom above its competing phases of other formulas, and is taken as level with them for the chemical potentials, which is a convention: setting them by the host and some of those phases could move a heat by many times that much. r²SCAN+rVV10 puts grey tin about 0.1 eV too low beside the metal, which raises a heat that is counted from it.", "With the Sn on V, relaxing moves the nearest atoms: 6 S by 0.09 to 0.19 Å outwards. The Sn ends 0.09 Å off the site, and as nearest neighbours has 6 S at 2.46 to 2.53 Å. By the cell's stress and the host's bulk modulus, each atom of Sn would swell the crystal by 13.6 Å³, or 77% of a mean atom's volume. For the fixed cell's strain, 0.04 eV has been taken off its energy there. For a large misfit, larger cells changed the heats by up to 0.2 eV in our three tests, and may change them by more. The solute is set against the supercell relaxed without it, which lies 0.19 eV under the undistorted crystal. The Sn has next to no moment. It changes the crystal's net moment by −0.78 μB.", "On S the Sn would change the volume by +8.6 Å³, ends 1.10 Å off the site, and has 5 S at 2.61 to 3.03 Å and 1 V at 3.06 Å.", "No site between the atoms was calculated. Each cell was relaxed again after the Sn had been pushed 0.3 Å off its place, so that no symmetry could hold it. That lowered the cell's energy by 0.20 eV for the lone Sn on V and 0.09 eV for the lone Sn on S, and the results above are for those forms. A lower form may still have been missed. Zero-point motion and the entropy of vibrations are left out.", "Only the neutral solute was calculated. The host's bands only touch or overlap slightly, so the real crystal may have a gap, and a charged solute may then cost less.", "The remaining notes are on the crystal's structure and ground state.", "Another structure of this formula, one from the Materials Project in space group P6_3/mmc, lies 13 meV per atom below the crystal.", "The magnetic order is undecided, since the lowest states are too close to rank with confidence.", "The V ions lie on a symmetry axis and, by a rough count from the net moment, may have their d level partly filled, and no run started from a Jahn–Teller distortion that alternates from ion to ion. So r²SCAN+rVV10 could have missed a gap that needs such a distortion, or an order of the orbitals or charges.", "The ground state's bands, in r²SCAN+rVV10, touch or overlap only slightly, and that functional can close a real gap."]}, "run_times": {"this_property": ["Choice of a supercell: 4 s on 16 vCPUs (AMD EPYC).", "r²SCAN+rVV10 single point (3 atoms, 2,592 k-points, spin-polarised): 26 s on 16 vCPUs (AMD EPYC).", "r²SCAN+rVV10 single point, 9 runs (spin-polarised): from 24 s (3 atoms, 2,592 k-points) to 5.9 min (54 atoms, 144 k-points) on 16 vCPUs (AMD EPYC), summing to 29 min.", "r²SCAN+rVV10 relaxation in a fixed cell, 8 runs (54 atoms, 18 k-points, spin-polarised): from 37 s (5 steps) to 3.2 min (11 steps) on 16 vCPUs (AMD EPYC), summing to 14 min.", "Together these used 12 vCPU-hours.", "Its runs, timed or not, include those on the perfect crystal, but not any shared ones behind its elements' energies and its competing phases."]}}